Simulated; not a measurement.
{"formula": "V3W3Sn2", "space_group": "R32", "property": "electric field gradients and quadrupole couplings", "method": {"name": "r²SCAN", "program": "dft", "known_error": "In our tests on 74 crystals, 83 quadrupole couplings of various elements lay typically 10% from the measured ones, and within 25% four times in five, though small ones can be far off."}, "notes": ["The gradients are for atoms at rest. Vzz is the tensor's principal value of largest size. A coupling is the size of eQVzz/h, for the isotope's tabulated quadrupole moment Q (Stone, IAEA, INDC(NDS)-0833, 2021).", "Spin–orbit coupling is left out, which can move the gradients at and beside W and Sn. In our tests it moved some heavy elements' by next to nothing, and Bi's in Bi₂Se₃ by over half.", "We haven't compared a gradient at W with measurement, so the known error doesn't cover it.", "The remaining notes are on the crystal's structure and ground state.", "r²SCAN puts grey tin, the reference for Sn, about 0.1 eV per atom too far below white tin, the metal (against the real difference in Mehl et al., arXiv:2010.07168). So a metal's formation energy can be about 0.1 eV too high for each Sn atom, as our fit to measured intermetallics also finds, with a wide scatter. That changes its energy above the hull only where elemental Sn is a competing phase."], "caution": "Some of these results are doubtful; see the notes after them.", "structure": {"cell": {"a": 7.115, "c": 8.628}, "sites": [["V", "9d", 0.2625, 0, 0], ["W", "9e", 0.7583, 0, 0.5], ["Sn", "6c", 0, 0, 0.2343]], "relaxed_in": "r²SCAN", "starting_structure": "a guess, made by putting other elements into a structure that a learned potential had relaxed, and scaling its cell"}, "values": {"sites": {"V": {"Vzz_1e21_V_per_m2": -3.88, "asymmetry": 0.06, "Vzz_axis": "at 17° to its shortest bond (to W)", "isotope": "51V", "quadrupole_coupling_size_MHz": 4.88, "highest_NQR_line_MHz": 1.04}, "W": {"Vzz_1e21_V_per_m2": -6.64, "asymmetry": 0.78}, "Sn": {"Vzz_1e21_V_per_m2": 1.37, "asymmetry": 0.0}}}, "ground_state": {"method": "r²SCAN", "program": "dft", "energy_above_hull_meV_per_atom": 145, "magnetic_order": "none"}, "notes_on_the_results": {"notes": ["Among the atoms of V, Vzz lies along 3 different directions.", "By Löwdin's projections, V's d orbitals hold 4.03 electrons, and dxy + dx²−y² − (dxz + dyz)/2 − dz² is −0.11, with z along the axis of Vzz. These counts move charge from anions to cations, so they compare only between sites with like neighbours, and to about 0.03 electron. A positive imbalance makes Vzz more positive, but uneven p orbitals, which aren't counted, often outweigh it.", "At W and Sn, a coarser mesh of k-points may change the gradient by up to a quarter, or by 0.04 × 10²¹ V/m² where it is small."]}, "run_times": {"this_property": ["r²SCAN single point with electric field gradients (8 atoms, 3,456 k-points): 28 s on 16 vCPUs (AMD EPYC).", "r²SCAN single point with electric field gradients (8 atoms, 1,458 k-points): 49 s on 4 vCPUs (AMD EPYC).", "r²SCAN single point (8 atoms, 686 k-points): 40 s on 4 vCPUs (AMD EPYC).", "Together these used 13 vCPU-minutes."]}}